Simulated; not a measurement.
{"formula": "RbY(TeO3)2", "space_group": "Pnma", "property": "electronic permittivity and Born charges", "method": {"name": "HSE06 perturbation theory, with the ions held, on the structure from r²SCAN", "program": "dft", "known_error": "In our tests of HSE06 on 19 crystals without moments, the electronic permittivity was typically 2% from the measured one, and at worst 35% too low."}, "notes": ["The indices and the reflectance, at normal incidence, hold well below the gap and above the vibrations, and the polarisability is by Clausius and Mossotti's relation. A single permittivity is a mean over directions, and the single index and the reflectance follow from the mean electronic permittivity. The principal indices are listed lowest first, and the birefringence is their spread.", "Tensors have x along a and y in the plane of a and b, and a Born tensor is that of the atom at its site's listed position, with a row for each direction of the field. An element's sites are numbered in the structure's order.", "The structure's stability wasn't tested in HSE06.", "The values leave out spin–orbit coupling.", "The remaining notes are on the crystal's structure and ground state.", "The gap in r²SCAN is typically 20 to 30% too narrow, by our tests."], "values": {"electronic_permittivity": 3.18, "refractive_index": 1.78, "principal_refractive_indices": [1.753, 1.759, 1.839], "birefringence": 0.086, "reflectance_below_the_gap": 0.079, "electronic_polarisability_Å3_per_formula_unit": 18.3, "electronic_permittivity_tensor": [[3.07, 0, 0], [0, 3.38, 0], [0, 0, 3.09]], "born_charges_e": [{"site": "Rb", "mean": 1.29, "tensor": [[1.26, 0, -0.01], [0, 1.3, 0], [-0.02, 0, 1.33]]}, {"site": "Y", "mean": 4.25, "tensor": [[3.87, 0, 0.39], [0, 4.84, 0], [0.42, 0, 4.03]]}, {"site": "Te1", "mean": 2.83, "tensor": [[3.35, 0, 0.52], [0, 3.0, 0], [0.79, 0, 2.14]]}, {"site": "Te2", "mean": 2.8, "tensor": [[2.11, 0, -0.09], [0, 3.2, 0], [-0.26, 0, 3.09]]}, {"site": "O1", "mean": -2.02, "tensor": [[-2.72, 0, -0.57], [0, -1.14, 0], [-1.14, 0, -2.2]]}, {"site": "O2", "mean": -1.79, "tensor": [[-1.62, 0, -0.18], [0, -1.02, 0], [0.4, 0, -2.73]]}, {"site": "O3", "mean": -1.86, "tensor": [[-1.7, -0.6, -0.04], [-1.14, -2.56, 0.18], [0.24, 0.28, -1.32]]}, {"site": "O4", "mean": -1.83, "tensor": [[-1.43, -0.55, -0.22], [-0.4, -2.54, -1.06], [-0.05, -0.59, -1.51]]}]}, "structure": {"cell": {"a": 13.821, "b": 6.062, "c": 8.679}, "sites": [["Rb", "4c", 0.1338, 0.25, 0.0045], ["Y", "4c", 0.4073, 0.25, 0.7875], ["Te", "4c", 0.1954, 0.25, 0.506], ["Te", "4c", 0.4232, 0.25, 0.2165], ["O", "4c", 0.3273, 0.25, 0.5571], ["O", "4c", 0.4778, 0.25, 0.0203], ["O", "8d", 0.0081, 0.5143, 0.8003], ["O", "8d", 0.1985, 0.0131, 0.3691]], "relaxed_in": "r²SCAN", "starting_structure": "a measured one from the Crystallography Open Database"}, "ground_state": {"method": "r²SCAN", "program": "dft", "energy_above_hull_meV_per_atom": 0, "magnetic_order": "none"}, "run_times": {"this_property": ["HSE06 single point (40 atoms, 4 k-points): 34 s on 16 vCPUs (Intel Xeon).", "HSE06 DFPT permittivity and Born charges with their ground state (40 atoms, 4 k-points, further k-points of its own for the field's response): 87 s on 32 vCPUs (Intel Xeon).", "Together these used 55 vCPU-minutes."]}}